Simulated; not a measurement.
{"step": "SiH3I* → SiH3* + I*", "face": "ZrSi₂(021)", "about": "Part of a network of reactions for the thermal atomic layer deposition of ZrSi2 on itself. The slab was cut from the crystal at rev-vdW-DF2's lattice (a = 3.698, b = 14.789, c = 3.674 Å), and is 8.9 Å thick, with its lowest 56% of atoms held and Si outermost. In rev-vdW-DF2 it had the lowest surface energy, by only 2.8%, of 36 endings of 9 low-index faces that aren't polar, each in its smallest cell, at chemical potentials midway between those of the film's equilibria with its two neighbouring solids. In rev-vdW-DF2's tests of this slab with Cl, CO and an adatom, a finer k-mesh than the energies' moved an energy of adsorption by up to 0.02 eV (1.3%), a wider cell (where the site was the same) by 0.03 eV (2.3%), and more held layers by 0.10 eV (7.1%), where the percentages are of those energies' mean size. By rev-vdW-DF2's static energies this ending would take up more Si even at the film's Si-poor limit, so a lone fragment here binds to a face that would probably be partly covered.", "method": "Plane-wave PAW DFT in our DFT code. rev-vdW-DF2 made the structures and vibrations, from starts that learned potentials proposed, and r²SCAN+rVV10, optB88-vdW and RPBE are single points on those structures. optB88-vdW is close kin to rev-vdW-DF2, so their agreement shows little, and RPBE has no dispersion, so it binds large fragments too weakly. A star marks what is adsorbed. Each fragment is alone in its cell on a clean face, where a film that grows is crowded and rough. Energies are electronic, with no zero-point energy unless they say so. The slab is Zr18Si36, with its lowest 30 atoms held, in a cell of 0.92 nm² by 25 Å, with a dipole correction. Its k-mesh is 2×2 shifted for structures and 3×3 for energies, which are extrapolated from a Gaussian smearing of 0.2 eV. Each energy had a search for lower electronic states. rev-vdW-DF2's also tested for a magnet, and the other methods have spin only where it found one. Wavenumbers are with the slab held still, so by the reduced mass the stretch of a bond to one of its atoms is too low, by up to about half where that atom is much the lighter. Reactants and products are each at their lowest found, and apart, from runs that aren't among those timed here. For a metal complex that any cycle doses, a whole silane, H2, O2, O3 and N2O, that is only among the forms in which it lands from the gas. Free molecules and solids were relaxed in rev-vdW-DF2 too, in cells and meshes of their own, and each method has one cutoff for them and the slab. Atoms count as bonded within 1.22 times the sum of their covalent radii plus 0.1 Å, and hollows of different stacking aren't told apart.", "search": "The learned potential PET-MAD began 18 scans and 40 guesses with the bonds half made, and refined the lowest, which it also tried at 24 other places. Another learned potential climbed from 32 copies of the lowest tops. DFT tried 4 of the lowest paths, and a lower one may exist. Moves between sites and conformers are taken to be faster than the step. One calculator jumped between all these structures, which is the likely cause of any warning on its trajectory's energy.", "known_errors": ["Against 15 barriers of small molecules on Ru, Rh, Ir and NiAl, derived from measurements (three are those of functionals that match molecular beams, one of them RPBE), the mean absolute error was 0.41 eV (46% of the mean size) in rev-vdW-DF2, 0.50 (55%) in r²SCAN+rVV10, 0.35 (39%) in optB88-vdW and 0.16 (18%) in RPBE. On average rev-vdW-DF2 put the 7 from the gas 0.56 eV (77%) too low, the 5 splittings on the surface 0.29 eV (31%) too low and the 3 recombinations 0.28 eV (22%) too high. In rev-vdW-DF2, 29 differences between them of over 0.2 eV (0.87 on average) were 58% off, and 86% had the right sign. So rev-vdW-DF2 missed our pass mark (0.2 eV and 25%, with differences under 50% off and 85% right in sign). RPBE met it. Trends between faces are barely tested. No measured case had a halogen, a precursor or a large ligand, or was on Mo or a silicide.", "A random 162 steps were searched again on PET-MAD alone, about three times as hard and from another seed. In rev-vdW-DF2 its top was over 0.1 eV lower (about 14% of a typical barrier) in 24, and that much higher in 11. Only 10 of the lower ones were converged saddles that lead to the products, and those were at most 0.5 eV lower.", "As a test of the program alone, VASP made r²SCAN+rVV10 single points on the same structures for 1099 steps of smaller fragments without spin. Its barriers differed from our DFT code's by a mean 0.004 eV (0.6% of their mean size), and by at most 0.03."], "outcome": "The top is a saddle that was converged on DFT's forces, with a negative curvature along its mode. DFT relaxations from its two sides gave the structures before and after it. Those could stop at 0.05 eV/Å, so either may be a shelf and no true minimum.", "top_above_the_reactants_eV": {"rev-vdW-DF2": 0.01, "r²SCAN+rVV10": 0.03, "optB88-vdW": 0.04, "RPBE": 0.08, "range": "0.07 eV, of values near zero (0.03 eV without RPBE)"}, "top_above_the_free_molecule_eV": {"rev-vdW-DF2": -0.57, "r²SCAN+rVV10": -0.54, "optB88-vdW": -0.55, "RPBE": 0.16, "range": "0.73 eV, 160% of their mean size (0.03 eV without RPBE)", "signs": "differ, but only by RPBE's"}, "reaction_energy_eV": {"rev-vdW-DF2": -1.8, "r²SCAN+rVV10": -1.99, "optB88-vdW": -1.73, "RPBE": -1.51, "range": "0.48 eV, 27% of their mean size (0.26 eV without RPBE)", "signs": "agree"}, "rates": {"about": "By transition-state theory, at kT/h over the highest in free energy of the top and the two sides, with no tunnelling, diffusion or count of equivalent paths. Where two fragments meet, a constant is per site, and is to be multiplied by both coverages. The adsorbate's atoms vibrate harmonically on a rigid slab, with imaginary modes and those under 50 cm⁻¹ raised to that, which understates the entropy of what is loosely bound.", "°C": [200, 300, 400], "forward": {"rev-vdW-DF2_zero_point_change_to_the_top_eV": -0.02, "rev-vdW-DF2_prefactor_over_the_top_at_300_°C_per_s": "1.4e+12", "log10_rate_constant_per_s": {"rev-vdW-DF2": [12.2, 12.2, 12.2], "r²SCAN+rVV10": [12.0, 12.0, 12.1], "optB88-vdW": [11.9, 12.0, 12.0], "RPBE": [11.5, 11.7, 11.7], "range": [0.7, 0.5, 0.5], "range_without_RPBE": [0.3, 0.2, 0.2]}}, "backward": {"rev-vdW-DF2_zero_point_change_to_the_top_eV": -0.01, "rev-vdW-DF2_prefactor_over_the_top_at_300_°C_per_s": "3.4e+12", "log10_rate_constant_per_s": {"rev-vdW-DF2": [-6.7, -3.3, -1.0], "r²SCAN+rVV10": [-8.8, -5.1, -2.5], "optB88-vdW": [-6.2, -3.0, -0.7], "RPBE": [-4.3, -1.3, 0.7], "range": [4.5, 3.8, 3.2], "range_without_RPBE": [2.6, 2.1, 1.8]}}, "from_the_gas": {"about": "Of an ideal gas that is trapped at every collision, and then either leaves or takes this step, on 15 sites a nm².", "collisions_per_site_and_s_at_10_Pa": [6400.0, 5800.0, 5400.0], "log10_chance_per_collision": {"rev-vdW-DF2": [0.0, -0.1, -0.3], "r²SCAN+rVV10": [0.0, -0.2, -0.4], "optB88-vdW": [0.0, -0.1, -0.4], "RPBE": [-6.2, -5.8, -5.4], "range": [6.2, 5.7, 5.1], "range_without_RPBE": [0.0, 0.1, 0.1]}}}, "in_rev-vdW-DF2": {"apart": {"SiH3I*": "Si to 1 Zr; H to 1 Zr", "I*": "I to 1 Si and 1 Zr", "SiH3*": "Si to 1 Si and 1 Zr; H to 1 Zr"}, "along_the_path": {"before": {"eV_against_the_top_on_the_structures_mesh": -0.01, "parting_Si1–I5_Å": 2.51, "bonded": "Si to 1 Zr; H to 1 Zr"}, "top": {"eV_against_the_top_on_the_structures_mesh": 0.0, "parting_Si1–I5_Å": 2.61, "bonded": "Si to 1 Si and 1 Zr; H to 1 Zr"}, "after": {"eV_against_the_top_on_the_structures_mesh": -1.21, "parting_Si1–I5_Å": 5.81, "bonded": "Si to 1 Si and 1 Zr; H to 1 Zr; I to 2 Si and 1 Zr"}}, "at_the_top": {"bonds_to_the_slab_Å": {"Si1–Si(s)": [2.82], "Si1–Zr(s)": [3.0], "H3–Zr(s)": [2.02]}, "own_bonds_Å": {"Si1–H2": 1.49, "Si1–H3": 1.56, "Si1–H4": 1.49, "Si1–I5": 2.61}, "bader_charge_e": -0.21, "bader_charges_e": {"Si1": 2.17, "H2": -0.62, "H3": -0.67, "H4": -0.62, "I5": -0.47}, "work_function_eV": {"clean": 4.95, "with_it": 5.28}, "d_band_centre_of_the_bonded_atoms_when_clean_eV": 1.31, "largest_move_of_a_slab_atom_Å": 0.05, "wavenumbers_cm-1": "21i 20 37 122 176 184 340 579 631 676 799 1146 1676 2104 2183", "structure_Å": "Si1 0.00 0.00 1.73; H2 1.24 0.80 1.57; H3 -1.34 -0.08 0.92; H4 0.09 -1.23 2.56; I5 -1.28 1.68 3.26; Zr(s) -1.07 0.12 -1.07; Si(s) 1.18 -1.38 -0.43"}}, "notes": ["SiH3I* is taken as it lands from the gas, with no full bond from its Si to the slab. A form with one may be much lower, and may be the one in which it lands on another face."], "run_times": ["a search for a fragment's poses with the learned potential PET-MAD (59 atoms): 211 s on 16 vCPUs (Intel Xeon).", "a search for a step's saddles with the learned potential PET-MAD (59 atoms): 462 s on 16 vCPUs (Intel Xeon).", "rev-vdW-DF2 search for a saddle and its ends in our DFT code, with the learned potential PET-MAD choosing the steps, 2 runs (59 atoms): 140 to 753 s each on 16 vCPUs (AMD EPYC, Intel Xeon).", "rev-vdW-DF2 relaxation of a slab in our DFT code (54 atoms): 18 s on 16 vCPUs (AMD EPYC).", "rev-vdW-DF2 single point on a slab in our DFT code, with a search for lower electronic states, 3 runs (54 to 59 atoms): 11 to 213 s each on 16 vCPUs (AMD EPYC, Intel Xeon).", "r²SCAN+rVV10 single point on a slab in our DFT code, with a search for lower electronic states, 2 runs (54 to 59 atoms): 58 to 105 s each on 16 vCPUs (AMD EPYC, Intel Xeon).", "optB88-vdW single point on a slab in our DFT code, with a search for lower electronic states, 2 runs (54 to 59 atoms): 50 to 94 s each on 16 vCPUs (Intel Xeon).", "RPBE single point on a slab in our DFT code, with a search for lower electronic states, 2 runs (54 to 59 atoms): 16 to 74 s each on 16 vCPUs (AMD EPYC, Intel Xeon).", "searches for saddles and their ends with a learned potential, and not DFT (59 atoms): 37 s on one shared H100.", "rev-vdW-DF2 force constants of an adsorbate by finite differences in our DFT code (59 atoms): 537 s on 16 vCPUs (Intel Xeon)."]}